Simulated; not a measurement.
{"formula": "VPdAu", "space_group": "I4mm", "property": "magnetocrystalline anisotropy and orbital moments", "method": {"name": "r²SCAN with spin–orbit coupling, in the projected form, by second variation, summed by tetrahedra", "program": "dft", "known_error": "On 20 ferromagnetic metals in our tests, given their measured structures and orders, it had the measured easy direction for 16 and the anisotropy constant within a factor of two for 10, but another order can reverse its sign. r²SCAN has no unique form for spins that can tilt. On 60 random magnets with small cells, in the DFT code but with smearing, older PAW data and coarser k-meshes, the spin–orbit part in its multicollinear form, which we trust less, differed from the projected form's by a median of 21%, and had the other sign for 6. In the projected form, second variation came within 10% of self-consistent runs for 56 of the 58 of those that had both."}, "notes": ["In the calculated order, spins are opposed in all of the V–V pairs at 2.83 Å and in none at 4.00 Å. The real crystal's pattern can be another.", "With so heavy an element, second variation can be a third off a self-consistent result.", "The anisotropy is for 0 K, and includes the dipolar energy. We haven't tested the orbital moments against measurements.", "The remaining notes are on the crystal's structure and ground state.", "r²SCAN can give a metal moments that are too large, or that the real one lacks, and can choose the wrong order.", "r²SCAN's large moments on V made several metals' volumes over 5% too large in our tests."], "caution": "The crystal's structure or ground state is in some doubt; see the notes after the results.", "structure": {"cell": {"a": 2.827, "c": 11.675}, "sites": [["V", "2a", 0, 0, 0], ["Pd", "2a", 0, 0, 0.3463], ["Au", "2a", 0, 0, 0.6663]], "relaxed_in": "r²SCAN", "starting_structure": "a calculated one from the Alexandria database"}, "values": {"anisotropy_constant_MJ_per_m3": 0.51, "anisotropy_energy_meV_per_magnetic_atom": 0.15, "easy_axis": "[1 −1 0]", "hard_axis": "c", "direction_is_clear_of_the_k_point_error": true, "orbital_moments_μB": {"spins along [1 −1 0]": {"V": 0.03, "Pd": 0.006}, "spins along [110]": {"V": 0.031, "Pd": -0.003}}}, "ground_state": {"method": "r²SCAN", "program": "dft", "energy_above_hull_meV_per_atom": 25, "magnetic_order": "antiferromagnetic"}, "notes_on_the_results": {"notes": ["Spin–orbit coupling is added to the collinear state by second variation. In r²SCAN the spin moments within atomic spheres are V ±1.79 μB.", "The easiest direction is [1 −1 0]. Spins along [110] cost 0.150 meV per magnetic atom more, and along c, the hardest, 0.537. The barrier between the first two is K = 0.51 MJ/m³, to within about 0.17 from the k-points and how they are summed. The order has less symmetry than the crystal, and this is for the domain whose spins are reversed by the shortest step along [1 −1 1] and kept by that along [111].", "In meV per magnetic atom, the energy along [110] less that along [1 −1 0] is made of +0.181 from spin–orbit coupling in second variation with smearing, −0.032 from removing the smearing and +0.000 from the dipolar fields between the atoms (without a sample's shape). Half the change in each element's spin–orbit energy is V +0.009, Pd −0.004, Au +0.159. That splits what two elements cause together equally between them, and would add up to the first part if second order were exact.", "Orbital moments are means over a site's atoms, projected on orthogonalised (Löwdin) atomic orbitals, in second variation, and positive where parallel to the atom's spin.", "The dipolar part is summed over the spin density of the run without spin–orbit coupling. It leaves out each atom's field on itself, taking an atom to be all the points that lie nearest to it.", "In its projected form, r²SCAN sees the spin density only along the direction that is being tested, so a tilt of the spins away from that direction has no exchange field.", "The finest k-mesh has 14,580 points. The directions' energies are summed on it by tetrahedra, which have no smearing but converge more slowly with the k-mesh. The density, the spin and orbital moments and the elements' shares have a Gaussian smearing of 0.1 eV. The PAW data and the cutoff, of 462 eV, are the defaults of the DFT code.", "The remaining notes are on the crystal's structure and ground state.", "The crystal lies 25 meV per atom above another structure of this formula, one from Alexandria in space group C2/c.", "In its magnetic order, a distortion strains the crystal by up to 0.3%, which is averaged out in the structure that is given."]}, "run_times": {"this_property": ["r²SCAN single point (6 atoms, 540 k-points, spin-polarised): 27 s on 4 vCPUs (Intel Xeon).", "NumPy and SciPy, dipolar sum over the spin density: 2 s on 4 vCPUs (Intel Xeon).", "r²SCAN single point with force-theorem magnetic anisotropy, continued from the converged state, 2 runs (6 atoms, 540 k-points, spin-polarised): 9.5 min (4,320-point k-mesh for the non-self-consistent bands) and 21 min (14,580-point k-mesh for the non-self-consistent bands) on 4 vCPUs (Intel Xeon).", "Together these used 2.1 vCPU-hours."]}}